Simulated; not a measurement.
{"film": "amorphous In–Zn oxide (In:Zn = 1:1)", "defect": "one N in place of an O", "series": "N atoms in place of O in amorphous In–Zn oxide (In:Zn = 1:1), from site to site", "method": "Plane-wave PAW DFT in our DFT code, at the one k-point (¼, ¼, ¼) and at the film's own fixed lattice. r²SCAN found the structures, with the middle of a smooth cutoff at 330 eV in the searches and then at 540 eV. HSE06, DD-PBE0 and HISS are single points at those structures, at 510 eV. DD-PBE0 has 1/ε∞ = 0.248 of exact exchange, by the film's calculated ε∞, and HISS is a double range-separated hybrid. An even number of electrons was relaxed without spin, and then tested for a lower magnetic state in r²SCAN, but not in the hybrids. \"HSE06, relaxed\" is no single point, but has each structure converged again in HSE06. At each charge DFT relaxed starting structures about the site. Where a first round of those gave a form of the wanted sort, with an even number of electrons, a learned potential proposed more. The lowest form of that sort was taken, which needn't be the lowest in the cell. Where hops were searched, it then settled, step by step, into any lower minimum that it reaches with its charge kept, either over less than 0.2 eV or, if that minimum is no hop away, by a way no higher than its lowest hop. The film wasn't annealed about it. At −1 it's the ion N³⁻ at the chosen O's site, or within 2.5 Å of it. At 0 that N has one hole, and at +1 it's bonded to a neighbouring O, wherever the two then lie. A lone N with two holes, or one that is bonded to several O, wasn't searched. A single hole counts as trapped if two atoms have at least 0.45 of its spin in r²SCAN, by Hirshfeld's moments. r²SCAN tends to spread a hole, and to distort the film too little about it. It may find none where a hybrid would, and the hybrids' single points may bind one too weakly. That, or a missed form, would make the correlation energy U too low. A formation energy has the Fermi level at the same method's conduction edge, counts N from ½N₂ and O from ½O₂ at rest, and has Kumagai and Oba's correction for a charge's images. A level (q/q′) is the Fermi level at which those charges' lowest forms tie. Unless they say otherwise, levels are counted from the same method's conduction edge in the perfect cell, with its atoms at rest, so a positive one is in the band. The valence edge is that cell's highest filled level, and a level under it means that the holes would rather be in the band. Two charges' forms may lie at different places, and what is calculated from both then includes the energy of that move. The edges are from a 2×2×2 mesh through Γ. Electrons that spread over more than a quarter of the atoms are the band's, and give no value. Atoms' charges and spins, lengths and harmonic wavenumbers are r²SCAN's, the last with all but the defect's own atoms held. A free energy adds the ideal gases, those atoms' modes and an O₂'s spin states, less the chosen O's three modes for each O of the film that those atoms include or replace, and no other change in the film's vibrations or edges. To see whether the glass itself had relaxed, each of r²SCAN's forms was undone and relaxed, which can miss a gain. A form one hop away wasn't, and may include one. It's the end of a hop that was recorded, and others may end lower. In, Ga and Zn count as bonded to O, F or N within 2.65, 2.35 and 2.5 Å, and to Cl within 0.35 more. Two anions are bonded within 2.1 Å, or 2.3 with Cl. A metal's count of O leaves out an added O₂. Its bond to O is broken or made if it passes that length by 0.15 Å on both sides. Coordinates are in Å from the middle of the defect's anions, or from the O that has most of a lone hole, as are a form's distances to the chosen site and to other forms. The film's change leaves out any atom that is added or taken out, with its bonds.", "film's_making": "The film is modelled by 7 cubic, periodic and stoichiometric cells of 162 atoms, with no surface and no hydrogen of their own. A learned potential cooled each from a melt, at 10 K/ps from 1,900 to 700 K, at no pressure. 5 more of this film's cells were dropped for beginning to crystallise. r²SCAN relaxed the cells to zero pressure, though a cube keeps a shear stress of about 1 GPa, and aged them: it put a vacancy (neutral, and +2) or a proton at each O, or a hydride beside each metal atom, relaxed, undid that and relaxed again, and kept any form that was over 0.04 eV lower with no O–O or metal–metal bond. A wider search can still find lower ones. A sputtered or ALD film isn't made so, and its structure may differ.", "known_errors": "At 30 sites of ten such defects in three compositions, r²SCAN's search was repeated with up to twice the starts and other random shakes. Of their 55 forms, 51 kept their energy within 0.05 eV. The other four differed by 0.3 to 0.5 eV (20 to 35% of r²SCAN's mean gap), two each way, so a search can miss a lower form. In cells four times as large, relaxed again in r²SCAN at the lower cutoff and with no new search, 55 formation energies moved by 0.13 eV, and 39 levels by 0.12 (root mean squares; both about 9% of that gap). Those of charged added O, of two holes and of two trapped electrons moved by up to 0.5. At the same structures, 16 r²SCAN levels differed in VASP by 0.04 eV, and 47 formation energies by 0.08 (root mean squares; 3 and 6% of that gap). From each method's conduction edge, 27 two-electron levels of added O, and of N, F or Cl in an O's place, lay on average 0.60 eV higher in r²SCAN than in the RPA with G₀W₀'s edge, and 0.42 higher in HSE06 (20 and 14% of G₀W₀'s gap). DD-PBE0's and HISS's differed from the RPA's by 2 and 4% of it (root mean squares).", "lab_check": "No energy or level of this defect in an amorphous film was compared with a measurement, so those and their trends with composition are unchecked. In crystals, the enthalpies of making Zn₃N₂, GaN and InN from their metals' oxides and N₂, with O₂ given off, were compared with measured ones, at 298 K and with r²SCAN's harmonic modes. HSE06's were 8% too low (0.39 eV for each N; a root mean square), which misses our bar of 0.2 eV, DD-PBE0's 8%, r²SCAN's 6% and HISS's 3%. HSE06's changes between metals were off by 22% of the measured changes, within our bar of 50%. In crystalline ZnO, the (0/−1) level's depth under the conduction edge was compared with a measured optical threshold. HSE06's was 45% too shallow (0.95 eV), which misses our bar of 0.3 eV, r²SCAN's 72%, DD-PBE0's 30% and HISS's 27%, though a threshold can overstate a level's depth. There HSE06 puts most of the neutral form's hole on N, as is observed. The level's change between oxides is unchecked. HSE06's gap of amorphous InGaZnO₄ is 21% under measured ones, and DD-PBE0's and HISS's are 8 to 9% over.", "cell": {"atoms": "In36 Zn36 O90", "side_Å": 12.81, "film's_density_g/cm³": 6.32}, "site": "cell 7, site 147 (InZn2), an O that was chosen at random, apart from its cell's others", "that_O_in_the_perfect_film": {"its_metals_(and_how_many_O_each_has)": "Zn at 1.86 Å (4 O), Zn at 1.88 Å (4 O), In at 2.07 Å (5 O)", "Bader_charge_e": -1.27, "electron's_potential_energy_over_the_mean_at_O_eV": -0.01, "atoms_within_3.5_Å_of_it_xyz": "O 0.00 0.00 0.00; Zn 0.51 -1.56 -0.86; Zn -1.75 0.69 -0.10; In 1.63 0.95 0.85; O 0.46 1.60 2.50; O 2.25 -2.08 -0.03; O -1.61 2.47 -1.07; O 1.29 -1.04 2.81; O 1.81 2.76 -0.26; O -0.78 -2.83 -1.55; O -3.01 0.06 -1.51; Zn -0.46 -1.83 2.80; O 1.40 -1.62 -2.68; Zn -1.53 1.45 2.71; O 3.39 0.41 -0.72"}, "cell's_gap_eV": {"r²SCAN": 0.79, "HSE06": 1.88, "DD-PBE0": 2.55, "HISS": 2.76, "HSE06, relaxed": 1.96}, "calculated_static_permittivity_in_the_correction": 14.6, "charges": [{"charge": "+1", "starting_structures": "33", "it_is": "N bonded to an O", "bonds": ["O–N at 1.551 Å"], "its_anions": [{"atom": "O", "its_metals_(and_how_many_O_each_has)": "Zn at 2.07 Å (4 O), Zn at 2.07 Å (4 O), Zn at 2.26 Å (3 O)", "Bader_charge_e": -0.86}, {"atom": "N", "its_metals_(and_how_many_O_each_has)": "Zn at 1.92 Å (3 O), Zn at 1.95 Å (3 O), In at 2.18 Å (4 O)", "Bader_charge_e": -0.88}], "from_the_chosen_site_Å": 1.36, "film's_change": {"furthest_move": "O by 1.29 Å", "move_over_0.5_Å": "1 O and 1 In", "bonds_broken": "1 In–O"}, "atoms_within_3.5_Å_xyz": "O -0.22 0.62 -0.41; N 0.22 -0.62 0.41; Zn -1.64 -0.57 0.89; Zn -1.52 0.16 -1.95; Zn 0.81 -2.32 -0.33; Zn 0.50 2.45 0.24; In 1.97 -0.12 1.59; O 2.33 1.69 0.48; O -2.68 -0.98 -0.71; O 1.99 0.60 -2.59; Zn 1.19 -1.14 -2.98; O -2.63 0.41 2.14; O 0.85 0.58 3.26; O -0.71 -1.00 -3.25", "its_own_atoms'_wavenumbers_cm⁻¹": [726, 595, 535, 423, 281, 221], "highest_filled_Kohn–Sham_level,_where_it's_over_the_valence_edge_and_lies_at_the_defect,_from_the_conduction_edge_eV": {"HSE06, relaxed": -1.78}, "formation_energy_eV": {"r²SCAN": 4.99, "HSE06": 5.14, "DD-PBE0": 5.45, "HISS": 5.87, "HSE06, relaxed": 5.17}, "of_which_the_images'_correction_in_r²SCAN_eV": 0.1, "to_add_for_a_free_energy_eV": {"against": "1 bar of N₂ and 0.2 bar of O₂"}}, {"charge": "0", "starting_structures": "7, of which 1 shared their charge with a band, or had no bond to hold it", "its_anions": [{"atom": "N", "its_metals_(and_how_many_O_each_has)": "Zn at 1.87 Å (3 O), Zn at 1.89 Å (3 O), In at 2.11 Å (4 O)", "Bader_charge_e": -1.11, "spin": 0.77}], "atoms_with_at_least_0.1_of_the_hole's_spin": [{"atom": "N", "its_metals_(and_how_many_O_each_has)": "Zn at 1.87 Å (3 O), Zn at 1.89 Å (3 O), In at 2.11 Å (4 O)", "Bader_charge_e": -1.11, "spin": 0.77, "is_the_defect's_own_atom": true}], "from_the_chosen_site_Å": 0.03, "film's_change": {"furthest_move": "O by 0.05 Å"}, "atoms_within_3.5_Å_xyz": "N 0.00 0.00 0.00; Zn 0.55 -1.55 -0.90; Zn -1.75 0.69 -0.06; In 1.66 0.98 0.87; O 0.49 1.62 2.54; O 2.30 -2.10 -0.05; O -1.58 2.47 -1.06; O 1.30 -1.02 2.77; O -0.73 -2.85 -1.56; O -2.99 0.06 -1.50; O 1.85 2.78 -0.25; Zn -0.45 -1.83 2.80; Zn -1.50 1.46 2.72; O 1.44 -1.62 -2.68; Zn -2.45 -1.75 -1.79", "formation_energy_eV": {"r²SCAN": 4.21, "HSE06": 4.32, "DD-PBE0": 4.33, "HISS": 4.4, "HSE06, relaxed": 4.32}}, {"charge": "−1", "starting_structures": "25", "it_is": "a nitride ion", "its_anions": [{"atom": "N", "its_metals_(and_how_many_O_each_has)": "Zn at 1.87 Å (3 O), Zn at 1.90 Å (3 O), Zn at 2.06 Å (3 O), In at 2.12 Å (4 O)", "Bader_charge_e": -1.47}], "from_the_chosen_site_Å": 0.57, "film's_change": {"furthest_move": "O by 0.75 Å", "move_over_0.5_Å": "1 O and 1 Zn", "bonds_broken": "2 In–O and 1 Zn–O"}, "atoms_within_3.5_Å_xyz": "N 0.00 0.00 0.00; Zn 0.64 -1.16 -1.33; Zn -1.56 0.96 -0.52; Zn -0.30 -1.13 1.70; In 1.66 1.27 0.38; O 0.61 1.93 2.16; O 2.46 -1.73 -0.49; O 1.45 -0.91 2.61; O -1.54 -0.03 2.79; Zn -1.41 1.84 2.27; O -0.64 -2.49 -2.05; O -2.76 1.82 0.78; O -1.43 2.76 -1.51; O -1.18 -2.99 1.33", "its_own_atoms'_wavenumbers_cm⁻¹": [651, 578, 456], "highest_filled_Kohn–Sham_level,_where_it's_over_the_valence_edge_and_lies_at_the_defect,_from_the_conduction_edge_eV": {"HSE06": -1.45, "DD-PBE0": -2.11, "HISS": -2.21}, "formation_energy_eV": {"r²SCAN": 4.34, "HSE06": 4.18, "DD-PBE0": 3.89, "HISS": 4.04}, "of_which_the_images'_correction_in_r²SCAN_eV": 0.09, "to_add_for_a_free_energy_eV": {"against": "1 bar of N₂ and 0.2 bar of O₂", "100 °C": -0.03}}], "between_the_charges'_forms_in_r²SCAN_Å": {"+1 and 0": 1.3, "+1 and −1": 1.9, "0 and −1": 0.6}, "levels_from_the_conduction_edge_eV": {"(+1/−1)": {"r²SCAN": -0.33, "HSE06": -0.48, "DD-PBE0": -0.78, "HISS": -0.92}, "(+1/0)": {"r²SCAN": -0.79, "HSE06": -0.81, "DD-PBE0": -1.12, "HISS": -1.48, "HSE06, relaxed": -0.85}, "(0/−1)": {"r²SCAN": 0.13, "HSE06": -0.15, "DD-PBE0": -0.43, "HISS": -0.36}}, "those_levels_over_the_valence_edge_eV": {"(+1/−1)": {"r²SCAN": 0.46, "HSE06": 1.41, "DD-PBE0": 1.78, "HISS": 1.84}, "(+1/0)": {"r²SCAN": 0.0, "HSE06": 1.07, "DD-PBE0": 1.43, "HISS": 1.28, "HSE06, relaxed": 1.11}, "(0/−1)": {"r²SCAN": 0.92, "HSE06": 1.74, "DD-PBE0": 2.12, "HISS": 2.4}}, "correlation_energy_U,_the_second_electron's_level_less_the_first's_eV": {"r²SCAN": 0.92, "HSE06": 0.67, "DD-PBE0": 0.69, "HISS": 1.12}, "stablest_of_these_charges_at_the_conduction_edge,_before_any_hop": {"r²SCAN": "0", "HSE06": "−1", "DD-PBE0": "−1", "HISS": "−1"}, "those_methods_agree_on_it": false, "formation_energy_of_this_site's_bare_vacancy,_before_any_settling_elsewhere,_by_charge_eV": {"+2": {"r²SCAN": 3.7, "HSE06": 3.96, "DD-PBE0": 4.56, "HISS": 5.25, "HSE06, relaxed": 4.02}, "0": {"r²SCAN": 3.31, "HSE06": 3.14, "DD-PBE0": 3.14, "HISS": 3.54, "HSE06, relaxed": 3.11}}, "energy_of_filling_it_from_½N₂,_with_electrons_at_the_conduction_edge_eV": {"from charge 0 to −1": {"r²SCAN": 1.03, "HSE06": 1.04, "DD-PBE0": 0.75, "HISS": 0.5}, "from charge +2 to −1": {"r²SCAN": 0.64, "HSE06": 0.22, "DD-PBE0": -0.67, "HISS": -1.21}}, "notes": ["At charge −1, relaxing in HSE06 led to another structure, with a move of 0.7 Å, so that has no value."], "note_on_the_runs": "A run of rough relaxations has up to four, with the time of all and the steps of the longest.", "run_times": ["rough r²SCAN relaxations of a search, in our DFT code, 26 runs (162 atoms): 54 to 849 s each on 4 vCPUs (AMD EPYC, Intel Xeon).", "relaxations with a learned potential, and not DFT, 2 runs (162 atoms): 6 to 7 s each on one shared H100.", "r²SCAN relaxation and single point, in our DFT code, 4 runs (162 atoms): 155 to 235 s each on 8 vCPUs (AMD EPYC, Intel Xeon).", "single points in HSE06, DD-PBE0, HISS, with the search for lower states, in our DFT code, 3 runs (162 atoms): 38 to 96 s each on one H100.", "HSE06 relaxation and single point, in our DFT code, 3 runs (162 atoms): 28 to 40 s each on one H100.", "r²SCAN force constants by finite differences, in our DFT code, 3 runs (162 atoms): 239 to 896 s each on 8 vCPUs (AMD EPYC, Intel Xeon).", "the molecule N₂ in each method, with its modes, in our DFT code (2 atoms): 198 s on 8 vCPUs (Intel Xeon).", "the molecule O₂ in each method, in our DFT code (2 atoms): 44 s on one H200.", "rough r²SCAN relaxations of a search, in our DFT code (162 atoms): 11 s on one H200.", "r²SCAN relaxation and single point, in our DFT code (162 atoms): 11 s on one H200.", "single points in HSE06, DD-PBE0, HISS, with the search for lower states, in our DFT code (162 atoms): 60 s on one H200.", "HSE06 relaxation and single point, in our DFT code (162 atoms): 21 s on one H200.", "single points in r²SCAN, HSE06, DD-PBE0, HISS, with the search for lower states, in our DFT code (162 atoms): 129 s on one H200.", "single points in HSE06, with the search for lower states, in our DFT code (162 atoms): 36 s on one H200."]}